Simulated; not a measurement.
{"material": "amorphous Si₅₅Al₄₅ oxynitride with 37% N", "family": "silicate glasses and oxynitrides", "design": {"base": "Si", "second": "Al", "second_percent": 45, "third": null, "third_percent": 0, "fourth": null, "fourth_percent": 0, "nitrogen": 37}, "nominal_atomic_percent": {"Al": 18.02, "N": 22.19, "O": 37.78, "Si": 22.02}, "method": "One cell of this glass, which learned potentials quenched from the melt and DFT then relaxed. One cell's values scatter about the glass's. Springs kept the hot anions from pairing. So fast a quench leaves more disorder than a real glass has, and the composition may really crystallise or unmix. VASP then calculated the cells in r²SCAN+rVV10 at one k-point, without spin. A cell counts as relaxed if no force is over 0.15 eV/Å. A learned potential proposes how the ions follow a strain or a field, and directions in which it slides are pinned. That can leave one cell's modulus a fifth too high. The moduli are Voigt's averages, an upper bound. Neighbours are counted within 1.32 times the cation's usual distance to its three nearest anions, and their means are over the cations. The mean bond length averages each kind of bond's median. The formation energy is from the elements' crystals and molecules, whose runs had their own cutoff and k-meshes, with no correction. The electrons' responses are plain r²SCAN's. The spectrum is of independent electrons on a finer mesh, with the empty bands raised by HSE06's shift. Tauc's line is fitted where α is 30,000 to 200,000 per cm, and no gap is given where it ends well below the cells' lowest transitions. The index is at 633 nm, from ε∞ in a finite field, with that spectrum's dispersion.", "check_against_measurements": {"summary": "Against measurements on dense films and bulk glasses of oxides and oxynitrides, this method's mean error, and its root-mean-square error in a change, were: density 1% low and 5% (45 cases); Young's modulus 18% low and 21% (29 cases); index 1% high and 3% (34 cases); dielectric constant κ 3% low and 37% (76 cases); Tauc gap 13% low and 23% (31 cases, and 1 with no value). Over amorphous materials of all sorts, they were 1% high and 2% for 50 bond lengths, and 1% high and 13% for 53 coordination numbers. No formation energy or thermal conductivity was compared.", "properties": {"density": {"bar": "met", "least_change_taken_as_resolved": "12%"}, "Young's modulus": {"bar": "missed, with an error in a change of 21% (23% among films), against a bar of 11% and 64% for predicting no change", "least_change_taken_as_resolved": "26%"}, "refractive index": {"bar": "missed, with an error in a change of 4.1% among films, against a bar of 3.5% and 19% for predicting no change", "least_change_taken_as_resolved": "7%"}, "dielectric constant κ": {"bar": "missed, with an error in a change of 37% (45% among films), against a bar of 15% and 90% for predicting no change", "least_change_taken_as_resolved": "45%"}, "Tauc gap": {"bar": "missed, with an error in a change of 23%, against a bar of 9% and 39% for predicting no change", "least_change_taken_as_resolved": "26%"}, "mean bond length": {"bar": "missed, with an error in a change of 2.7% among films, against a bar of 2% and 22% for predicting no change", "least_change_taken_as_resolved": "4%"}, "mean coordination number": {"bar": "missed, with an error in a change of 13% (15% among films), against a bar of 10% and 69% for predicting no change", "least_change_taken_as_resolved": "17%"}}}, "atoms_in_the_cell": {"Al": 18, "N": 22, "O": 38, "Si": 22}, "density_g_per_cm3": 2.868, "youngs_modulus_gpa": 146.123, "mean_coordination": 4.2, "mean_bond_length_angstrom": 1.761, "formation_energy_ev_per_atom": -2.304, "bulk_modulus_gpa": 94.669, "shear_modulus_gpa": 58.79, "failures": [], "structure_from_the_learned_potential": {"cubic_cell_side_angstrom": 10.549, "positions_angstrom": {"Al": [[0.882, 5.578, 1.208], [9.187, 0.428, 5.942], [0.202, 9.57, 4.441], [4.11, 5.192, 6.499], [0.767, 4.645, 4.252], [6.349, 2.992, 10.176], [6.785, 5.196, 1.209], [3.578, 4.593, 10.085], [3.745, 2.431, 5.459], [8.273, 7.478, 5.297], [10.43, 1.056, 2.759], [5.144, 10.533, 3.643], [9.218, 3.763, 1.705], [8.14, 4.381, 4.009], [7.268, 1.884, 2.086], [9.616, 8.613, 7.488], [4.013, 9.456, 8.613], [2.19, 6.449, 8.932]], "N": [[5.501, 4.675, 10.213], [0.967, 5.03, 8.512], [10.527, 0.904, 4.737], [8.262, 5.237, 2.431], [10.187, 4.571, 0.395], [10.372, 9.758, 2.702], [6.806, 8.007, 6.214], [4.655, 7.541, 1.161], [6.767, 3.1, 3.513], [4.528, 9.326, 4.878], [7.327, 7.057, 1.024], [6.051, 7.315, 9.095], [2.689, 0.811, 5.524], [3.758, 5.612, 8.449], [2.412, 5.969, 0.237], [1.93, 3.059, 4.518], [1.93, 8.05, 1.978], [1.47, 0.591, 9.136], [1.063, 2.514, 6.997], [5.388, 5.188, 2.423], [2.726, 8.369, 9.689], [4.039, 0.331, 9.917]], "O": [[9.061, 1.921, 2.019], [2.397, 4.932, 6.218], [2.993, 9.287, 7.206], [4.441, 10.474, 2.056], [6.774, 0.613, 3.243], [5.918, 7.454, 3.772], [5.08, 1.464, 4.754], [0.604, 8.491, 8.229], [9.389, 6.986, 6.746], [0.314, 9.288, 0.122], [3.89, 2.972, 2.624], [5.985, 4.926, 7.452], [8.122, 5.422, 5.458], [3.488, 6.734, 3.523], [1.38, 1.82, 2.131], [6.2, 9.523, 0.236], [9.825, 3.793, 3.666], [9.541, 9.173, 5.724], [1.579, 4.494, 2.483], [5.594, 9.644, 7.989], [10.492, 4.687, 6.028], [10.129, 7.136, 1.55], [4.377, 2.983, 7.061], [10.14, 2.642, 9.171], [4.524, 4.111, 4.88], [1.856, 8.796, 4.717], [6.064, 1.559, 0.719], [8.174, 8.898, 8.35], [6.547, 2.489, 8.574], [7.556, 3.485, 0.799], [4.431, 6.821, 6.003], [6.872, 2.973, 5.992], [2.927, 2.931, 10.063], [9.871, 0.477, 7.551], [0.924, 6.437, 4.068], [7.603, 0.727, 5.551], [8.638, 7.639, 3.62], [8.926, 4.744, 8.205]], "Si": [[5.381, 7.897, 5.289], [0.312, 1.56, 8.222], [2.804, 1.384, 9.789], [2.075, 7.465, 3.62], [2.247, 2.992, 2.824], [1.293, 9.362, 9.392], [5.123, 3.873, 3.38], [6.129, 7.892, 0.228], [5.435, 5.747, 8.823], [6.692, 8.484, 7.86], [10.169, 4.289, 9.311], [1.298, 1.744, 5.422], [5.158, 0.155, 0.643], [3.016, 7.563, 0.698], [4.908, 6.754, 2.706], [6.706, 1.802, 4.759], [1.233, 4.243, 7.043], [5.988, 3.241, 7.292], [8.545, 6.87, 2.201], [0.354, 8.656, 1.604], [3.109, 9.747, 5.672], [9.168, 5.384, 6.735]]}}, "structure_relaxed_by_dft": {"cubic_cell_side_angstrom": 10.535, "positions_angstrom": {"Al": [[0.877, 5.564, 1.2], [9.178, 0.419, 5.94], [0.189, 9.547, 4.426], [4.098, 5.191, 6.488], [0.764, 4.637, 4.249], [6.343, 2.994, 10.165], [6.785, 5.193, 1.204], [3.571, 4.604, 10.072], [3.737, 2.434, 5.449], [8.273, 7.473, 5.296], [10.419, 1.048, 2.749], [5.121, 10.523, 3.631], [9.201, 3.755, 1.708], [8.127, 4.373, 4.015], [7.258, 1.885, 2.072], [9.613, 8.601, 7.485], [4.002, 9.455, 8.597], [2.17, 6.455, 8.909]], "N": [[5.498, 4.68, 10.197], [0.958, 5.026, 8.505], [10.505, 0.899, 4.724], [8.251, 5.231, 2.438], [10.164, 4.563, 0.397], [10.351, 9.745, 2.689], [6.801, 8.0, 6.207], [4.655, 7.525, 1.162], [6.759, 3.096, 3.509], [4.522, 9.311, 4.863], [7.331, 7.053, 1.017], [6.046, 7.311, 9.083], [2.686, 0.812, 5.498], [3.745, 5.61, 8.434], [2.405, 5.971, 0.236], [1.925, 3.057, 4.512], [1.942, 8.062, 1.981], [1.468, 0.586, 9.127], [1.055, 2.502, 6.991], [5.379, 5.173, 2.411], [2.742, 8.364, 9.675], [4.039, 0.352, 9.893]], "O": [[9.05, 1.915, 2.012], [2.388, 4.925, 6.208], [2.982, 9.275, 7.192], [4.413, 10.479, 2.046], [6.757, 0.614, 3.232], [5.922, 7.436, 3.766], [5.067, 1.461, 4.745], [0.618, 8.443, 8.22], [9.38, 6.975, 6.749], [0.315, 9.248, 0.108], [3.89, 2.955, 2.632], [5.973, 4.922, 7.434], [8.109, 5.423, 5.453], [3.486, 6.716, 3.52], [1.393, 1.799, 2.127], [6.19, 9.516, 0.244], [9.809, 3.783, 3.665], [9.528, 9.152, 5.72], [1.579, 4.478, 2.471], [5.581, 9.633, 7.972], [10.475, 4.673, 6.022], [10.135, 7.114, 1.555], [4.367, 2.975, 7.054], [10.111, 2.631, 9.163], [4.514, 4.111, 4.876], [1.846, 8.784, 4.71], [6.057, 1.564, 0.717], [8.169, 8.886, 8.345], [6.549, 2.491, 8.563], [7.54, 3.483, 0.811], [4.425, 6.816, 5.993], [6.86, 2.971, 5.976], [2.905, 2.945, 10.066], [9.87, 0.452, 7.544], [0.925, 6.424, 4.061], [7.598, 0.726, 5.538], [8.649, 7.636, 3.623], [8.898, 4.732, 8.2]], "Si": [[5.378, 7.889, 5.28], [0.309, 1.553, 8.22], [2.792, 1.394, 9.786], [2.079, 7.455, 3.612], [2.248, 2.981, 2.824], [1.306, 9.341, 9.374], [5.122, 3.866, 3.377], [6.124, 7.88, 0.229], [5.42, 5.747, 8.806], [6.686, 8.476, 7.852], [10.149, 4.281, 9.304], [1.292, 1.738, 5.412], [5.147, 0.166, 0.637], [3.014, 7.556, 0.699], [4.905, 6.738, 2.702], [6.694, 1.794, 4.742], [1.23, 4.232, 7.041], [5.979, 3.239, 7.281], [8.539, 6.86, 2.204], [0.361, 8.646, 1.601], [3.107, 9.737, 5.659], [9.155, 5.375, 6.732]]}}, "run_times": ["melt and quench on the learned potential PET-MAD-S 1.6 (with VASP's single points, to correct its pressure), 6 runs (97 to 100 atoms): 5,680 to 7,427 s each on 4 vCPUs (AMD EPYC).", "r²SCAN+rVV10 relaxation in VASP, 6 runs (97 to 100 atoms): 179 to 293 s each on 16 vCPUs (AMD EPYC, Intel Xeon).", "r²SCAN response to a field in VASP, 4 runs (97 to 100 atoms): 392 to 1,063 s each on 16 vCPUs (AMD EPYC, Intel Xeon).", "r²SCAN+rVV10 force constants in VASP, 4 runs (97 to 100 atoms): 350 to 549 s each on 16 vCPUs (AMD EPYC, Intel Xeon).", "r²SCAN+rVV10 elastic constants in VASP, 6 runs (97 to 100 atoms): 490 to 893 s each on 16 vCPUs (AMD EPYC, Intel Xeon).", "HSE06 levels in VASP, 4 runs (97 to 100 atoms): 78 to 335 s each on 16 vCPUs (AMD EPYC, Intel Xeon).", "r²SCAN optical spectrum in VASP, 4 runs (97 to 100 atoms): 402 to 562 s each on 16 vCPUs (AMD EPYC)."]}